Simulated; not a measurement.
{"formula": "Zr3PtN", "space_group": "Cmcm", "property": "Bader charges", "method": {"name": "r²SCAN, with Bader's analysis of the density", "program": "our DFT code", "known_error": "In our tests on over 100 crystals, our DFT code's and VASP's mean charges of an element differed by 0.01 e in the median, and by about 0.3 e at most, in perchlorates, where our DFT code's match a calculation with all the electrons."}, "notes": ["Sites are numbered by element in the order of the structure's list, and are given only where an element's atoms differ by 0.05 e or more.", "A Bader charge is not an oxidation state: in a salt it's usually smaller, and in an alloy it also counts how the atoms share the space.", "Our own script averages the atoms' charges, and gives any maximum of the density on a bond between two like atoms of a non-metal or metalloid to those atoms.", "Electrons between the atoms, as in an electride, count as an atom's unless the density has a maximum there.", "The values leave out spin–orbit coupling."], "structure": {"cell": {"a": 3.365, "b": 11.409, "c": 8.923}, "sites": [["Zr", "4c", 0, 0.0546, 0.25], ["Zr", "8f", 0, 0.371, 0.0553], ["Pt", "4c", 0, 0.7501, 0.25], ["N", "4a", 0, 0, 0]], "relaxed_in": "r²SCAN", "starting_structure": "a calculated one from the Alexandria database"}, "values": {"mean_charges_e": {"Zr": 1.49, "Pt": -2.49, "N": -1.97}, "charges_of_unlike_sites_e": {"Zr1": 1.34, "Zr2": 1.56}, "mean_basin_volumes_Å3": {"Zr": 14.8, "Pt": 28.4, "N": 12.8}}, "ground_state": {"method": "r²SCAN", "program": "our DFT code", "energy_above_hull_meV_per_atom": 0, "magnetic_order": "none"}, "run_times": {"this_property": ["Our DFT code, r²SCAN single point with Bader charges (10 atoms, 576 k-points): 30 s on 4 vCPUs (AMD EPYC)."]}}